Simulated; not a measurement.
{"property": "formation energy and charge levels of a defect in a 2D semiconductor or insulator", "host": "monolayer ZrS₂ (1T)", "formula": "ZrS2", "defect": "an adatom of Al", "symbol": "Al_ad", "series": ["Adatoms on monolayer ZrS₂, with what is put in changing", "Monolayers with Al as an adatom, with the host changing"], "method": "Plane-wave PAW DFT in our DFT code, on a free-standing monolayer that repeats only in its plane, with no symmetry and no vibrations. r²SCAN+rVV10 made 86 rough relaxations in a cell of 36 sites at one k-point, from different sites, remade bonds, random moves and net spins, and from the lowest neutral shapes among 120 relaxations in the learned potential PET-MAD and in another. r²SCAN+rVV10 relaxed the lowest few at each charge in the main cell of 108 sites at Γ, and HSE06, which has no dispersion here, relaxed the lowest few of those, and each charge's shape at the next. r²SCAN+rVV10 also tried HSE06's lowest. rev-vdW-DF2 relaxed only r²SCAN+rVV10's lowest, or failing that HSE06's. Each of these three functionals has its own lattice, which is held. Forces were brought under 0.025 eV/Å. The charges from −2 to +2 were tried. The screened hybrid is a single point on HSE06's structure. It is r²SCAN with a share of exact exchange that follows the sheet's calculated screening, from 9% at short range to 100% at long range. Spin–orbit coupling is only in the values that name it, which are single points with any moment along the normal. Each listed charge's lowest state in the main cell was tested by our DFT code's search for lower electronic states. A charged cell is corrected to a lone defect by our own form of the dielectric-slab correction (after Komsa and others, Phys. Rev. X 4, 031044), with r²SCAN+rVV10's static polarisabilities and the far atoms' potentials.", "lab_check_and_known_error": "This kind missed its lab check for levels, sites and ionisation energies, and passed it for the type of doping. The levels were measured by tunnelling in Mo and W dichalcogenides on substrates, while these sheets are free, and are themselves uncertain by 0.1 to 0.35 eV. With spin–orbit shifts added, HSE06's one-electron levels missed 21 measured depths by 0.30 eV on average (14% of the gap, against a mark of 10%), mostly by being shallower, and ordered 87% of clearly different pairs rightly. Its charge transition levels missed 12 by 0.29 eV (15%), the screened hybrid's by 0.27 (14%), and both ordered only 55% rightly. HSE06 had the measured type of doping in 24 of 26 cases, and the site, shape or spin in 10 of 14, some of them measured on thicker crystals, and two hosts' ionisation energies missed by 3% on average. Before doubtful measurements were set aside those were 25 of 29, 10 of 15 and, for three hosts, 6%. No formation energy was checked against a measurement. In r²SCAN+rVV10, and mostly in Mo and W dichalcogenides, a cell about twice as large moved formation energies and levels by 0.02 eV on average (under 1% of the mean energy or gap), though a shallow carrier's can move by 0.2. In that functional VASP repeated 49 formation energies to 0.02 eV on average (0.7% of their mean size), and 99 levels to under 0.01 eV (0.3% of the gap). In 59 cases from across this kind, a search with three times the starts found an HSE06 state that was over 0.1 eV lower (4% of a typical gap) at 10 of 195 charges, by up to 0.85 eV, though at none in a Mo or W dichalcogenide.", "definitions": "A defect counts as named while its guests stay near their sites and no other atom leaves its own by most of a bond. Other defects of the same atoms, such as swaps, weren't searched in full. Charge transition levels are thermodynamic, between the lowest shapes and spins found at each charge, and include the weakly screened energy of charging a sheet in vacuum. Of the band gaps, only the screened hybrid's and G₀W₀'s have that energy too, so a level just beyond another method's edge (a negative depth) can be inside a free sheet's gap. The screened hybrid's depths can be a few tenths of an eV too large, as its gap is mostly wider than G₀W₀'s and lacks spin–orbit coupling. A substrate or a dielectric would narrow the gap, and make donors and acceptors shallower. A carrier spreads over the cell if its mean weight on the outer half of the atoms is over 60% of that on all. A charge that is only such a carrier isn't counted, and a method that doesn't hold a charge has no value for its levels. A defect that is positive at mid-gap acts as a donor, and one that is negative as an acceptor, while a neutral one may still be a deep trap. There two charges are given where a level lies within 0.1 eV, and a neutral defect's spread carrier counts as given up. The screening length is 2π times the in-plane polarisability. One-electron levels are Kohn–Sham eigenvalues above that method's valence band, aligned by the far atoms with no charge correction. They're among the ten bands on either side of the last filled one, less those that spread over the cell. Without spin or spin–orbit coupling each holds two electrons. HSE06's solid reservoirs have r²SCAN+rVV10's cells, which are scaled to its own minimum unless they hold layers, chains or molecules. In a limit that is rich in one of the host's elements, the monolayer sets the other's, and no further compound is considered. A method in which the monolayer is unstable against its elements has no such limits. Heights count from the bent sheet, and nearest atoms are in Å from the defect's middle, with z along the normal. Moments are Hirshfeld's. A small v is a vacancy.", "notes": ["At the charge -1, HSE06 didn't hold a further electron at the defect.", "At the charge -2, r²SCAN+rVV10 didn't hold a further electron at the defect.", "The charge +3 wasn't tried, and may be stable too."], "host_values": {"lattice_constants_Å": {"HSE06": [3.678], "r²SCAN+rVV10": [3.678], "rev-vdW-DF2": [3.664]}, "bonds_in_HSE06_Å": {"Zr–S": [2.56]}, "band_gap_eV": {"HSE06": 2.05, "screened hybrid": 2.86, "r²SCAN+rVV10": 1.54, "rev-vdW-DF2": 1.14, "r²SCAN+rVV10 with spin–orbit coupling": 1.49, "G₀W₀ from r²SCAN, on HSE06's structure": 2.77}, "valence_band_from_the_vacuum_eV": {"HSE06": -7.11, "screened hybrid": -7.51, "r²SCAN+rVV10": -6.8, "rev-vdW-DF2": -6.59, "r²SCAN+rVV10 with spin–orbit coupling": -6.76}, "static_screening_length_in_r²SCAN+rVV10_Å": 122.3, "carriers_trapped_by_the_perfect_sheet": {"about": "In the same cells and methods, the sheet with no defect was searched for a pair of holes or of electrons that traps itself, from joined atoms and broken bonds, and in HSE06 for a single carrier, from a few distortions. A positive depth means that they are lower trapped than in the band, and a negative one that the state is metastable. No barrier to trapping was calculated, and none of this was checked against a measurement.", "states": [{"carriers": "two holes", "structure_in_HSE06": "Of the host's atoms, these have drawn together: S–S from 3.68 to 2.08 Å. Of the host's atoms, these have drawn apart: S–Zr from 2.56 to 3.67 Å (×2). The sheet bends by 0.3 Å across the cell.", "transition": "(+2/0)", "above_the_valence_band_eV": {"HSE06": -0.04, "screened hybrid": 0.24, "r²SCAN+rVV10": -0.44}}]}, "formation_energy_eV_per_formula_unit": {"HSE06": -5.29, "r²SCAN+rVV10": -5.19, "rev-vdW-DF2": -4.7}}, "formation_energy_when_neutral_eV": {"caution": "Some of these results are doubtful; see the notes after them.", "from fcc Al": {"HSE06": 1.08, "r²SCAN+rVV10": 1.03, "rev-vdW-DF2": 0.53}, "notes_on_the_results": {"caution": ["A carrier spreads over the cell, so this value depends on the cell's size. In r²SCAN+rVV10 it moves by +0.07 eV from Γ to the zone's boundary."]}}, "energy_released_as_the_free_neutral_atom_joins_the_sheet_eV": {"HSE06": 2.35, "r²SCAN+rVV10": 2.71, "rev-vdW-DF2": 2.82}, "charge_with_the_Fermi_level_at_mid_gap": {"HSE06": "+2 or +1", "screened hybrid": "+2", "r²SCAN+rVV10": "+2 or +1", "rev-vdW-DF2": "+1"}, "charges_stable_within_the_gap": {"HSE06": [2, 1, 0], "screened hybrid": [2, 1, 0]}, "charge_transition_levels": [{"transition": "(+2/+1)", "from_the_vacuum_eV": {"HSE06": -6.05, "screened hybrid": -5.93, "r²SCAN+rVV10": -5.93, "rev-vdW-DF2": -6.28, "r²SCAN+rVV10 with spin–orbit coupling": -5.93}, "above_the_valence_band_eV": {"HSE06": 1.06, "screened hybrid": 1.57, "r²SCAN+rVV10": 0.87, "rev-vdW-DF2": 0.31, "r²SCAN+rVV10 with spin–orbit coupling": 0.82}, "below_the_conduction_band_eV": {"HSE06": 1.0, "screened hybrid": 1.28, "r²SCAN+rVV10": 0.67, "rev-vdW-DF2": 0.83, "r²SCAN+rVV10 with spin–orbit coupling": 0.67}}, {"transition": "(+1/0)", "caution": "Some of these results are doubtful; see the notes after them.", "from_the_vacuum_eV": {"HSE06": -5.31, "screened hybrid": -5.32, "r²SCAN+rVV10": -5.48, "rev-vdW-DF2": -5.66, "r²SCAN+rVV10 with spin–orbit coupling": -5.48}, "above_the_valence_band_eV": {"HSE06": 1.8, "screened hybrid": 2.18, "r²SCAN+rVV10": 1.32, "rev-vdW-DF2": 0.94, "r²SCAN+rVV10 with spin–orbit coupling": 1.28}, "below_the_conduction_band_eV": {"HSE06": 0.26, "screened hybrid": 0.67, "r²SCAN+rVV10": 0.22, "rev-vdW-DF2": 0.2, "r²SCAN+rVV10 with spin–orbit coupling": 0.21}, "notes_on_the_results": {"caution": ["A carrier spreads over the cell, so this is a shallow, band-like level whose depth is mostly set by the cell's size, above all in the screened hybrid. In r²SCAN+rVV10 it moves by +0.05 eV from Γ to the zone's boundary."]}}], "agreement_of_the_methods": "HSE06, r²SCAN+rVV10 and rev-vdW-DF2 agree on the sign of the formation energy from the elements, and span 0.55 eV, or 51% of the largest. HSE06, screened hybrid, r²SCAN+rVV10 and rev-vdW-DF2 disagree on its charge at mid-gap, though a level lies close to there. From the vacuum, the 4 functionals' (+2/+1) levels span 0.35 eV, or 17% of HSE06's gap. From the vacuum, the 4 functionals' (+1/0) levels span 0.35 eV, or 17% of HSE06's gap.", "states": [{"charge": 2, "method": "HSE06", "net_spin_μB": 1, "structure": "One Al lies 1.15 Å beyond the sheet's outer plane of atoms, in line with a site of S on the sheet's far side along the normal, with 3 S at 2.31 Å and 3 Zr at 3.51 Å. The sheet bends by 0.2 Å across the cell.", "largest_moments_μB": ["Al 0.61", "S 0.06", "S 0.06", "S 0.06"], "Bader_charges_e": ["Al +1.72"], "one_electron_levels_in_the_gap_eV": {"HSE06": ["0.79: up, filled, 51% on Al, 41% on S, 8% on Zr"], "r²SCAN+rVV10 with spin–orbit coupling": ["0.66: filled"]}, "charge_correction_eV": 1.89, "nearest_atoms": ["Al 0.00 0.00 2.41", "S 1.75 1.01 1.30", "S 0.00 -2.02 1.30", "S -1.75 1.01 1.30", "Zr 1.90 -1.09 -0.33", "Zr -1.90 -1.09 -0.33", "Zr 0.00 2.19 -0.33"], "next_states_found": [{"higher_by_eV": {"HSE06": 0.05}, "net_spin_μB": 1, "structure": "One Al lies 1.22 Å beyond the sheet's outer plane of atoms, in line with a site of Zr along the normal, with 3 S at 2.33 Å and 1 Zr at 3.11 Å. The sheet bends by 0.3 Å across the cell."}]}, {"charge": 1, "method": "HSE06", "net_spin_μB": 0, "structure": "One Al lies 1.67 Å beyond the sheet's outer plane of atoms, in line with a site of S on the sheet's far side along the normal, with 3 S at 2.63 Å. The sheet bends by 0.1 Å across the cell.", "Bader_charges_e": ["Al +1.02"], "one_electron_levels_in_the_gap_eV": {"HSE06": ["0.59: filled, 49% on Al, 42% on S, 9% on Zr"], "r²SCAN+rVV10 with spin–orbit coupling": ["0.72 (×2): filled"]}, "charge_correction_eV": 0.5, "nearest_atoms": ["Al 0.00 0.00 2.98", "S 1.76 1.03 1.32", "S -0.01 -2.04 1.32", "S -1.78 1.03 1.33", "Zr 1.85 -1.07 -0.22", "Zr -0.01 2.16 -0.22", "Zr -1.88 -1.07 -0.22"], "next_states_found": [{"higher_by_eV": {"HSE06": 0.07}, "net_spin_μB": 0, "structure": "One Al lies 1.76 Å beyond the sheet's outer plane of atoms, in line with a site of Zr along the normal, with 3 S at 2.68 Å and 1 Zr at 3.50 Å. The sheet bends by 0.2 Å across the cell."}, {"higher_by_eV": {"HSE06": 0.43}, "net_spin_μB": 2, "structure": "One Al lies 1.13 Å beyond the sheet's outer plane of atoms, in line with a site of S on the sheet's far side along the normal, with 3 S at 2.30 Å and 3 Zr at 3.49 (×2) and 3.50 Å. The sheet bends by 0.2 Å across the cell."}]}, {"charge": 0, "method": "HSE06", "net_spin_μB": 1, "structure": "One Al lies 1.62 Å beyond the sheet's outer plane of atoms, in line with a site of S on the sheet's far side along the normal, with 3 S at 2.60 Å.", "largest_moments_μB": ["Zr 0.06", "Zr 0.05"], "Bader_charges_e": ["Al +1.03"], "electrons_spread_over_the_cell": 1, "one_electron_levels_in_the_gap_eV": {"HSE06": ["0.60: up, filled, 50% on Al, 41% on S, 9% on Zr", "0.60: down, filled, 50% on Al, 41% on S, 9% on Zr"], "r²SCAN+rVV10 with spin–orbit coupling": ["0.69 (×2): filled"]}, "nearest_atoms": ["Al 0.00 0.00 2.93", "S -1.76 1.02 1.34", "S 0.00 -2.05 1.33", "S 1.78 1.03 1.33", "Zr 1.87 -1.08 -0.21", "Zr 0.01 2.15 -0.22", "Zr -1.85 -1.07 -0.22"], "next_states_found": [{"higher_by_eV": {"HSE06": 0.06}, "net_spin_μB": 1, "structure": "One Al lies 1.71 Å beyond the sheet's outer plane of atoms, in line with a site of Zr along the normal, with 3 S at 2.65 Å and 1 Zr at 3.45 Å. The sheet bends by 0.2 Å across the cell."}, {"higher_by_eV": {"HSE06": 0.46}, "net_spin_μB": 3, "structure": "One Al lies 1.19 Å beyond the sheet's outer plane of atoms, in line with a site of Zr along the normal, with 3 S at 2.32 Å and 1 Zr at 3.06 Å. The sheet bends by 0.2 Å across the cell."}]}], "lowest_neutral_shapes_of_the_search": [{"method": "r²SCAN+rVV10, roughly, in the small cell", "above_the_lowest_eV": 0.0, "net_spin_μB": 1, "structure": "One Al lies 1.54 Å beyond the sheet's outer plane of atoms, in line with a site of S on the sheet's far side along the normal, with 3 S at 2.53 Å."}, {"method": "r²SCAN+rVV10, roughly, in the small cell", "above_the_lowest_eV": 0.08, "net_spin_μB": 1, "structure": "One Al lies 1.66 Å beyond the sheet's outer plane of atoms, in line with a site of Zr along the normal, with 3 S at 2.57, 2.59 and 2.61 Å and 1 Zr at 3.38 Å."}, {"method": "r²SCAN+rVV10, roughly, in the small cell", "above_the_lowest_eV": 0.31, "net_spin_μB": 3, "structure": "One Al lies 1.20 Å beyond the sheet's outer plane of atoms, in line with a site of Zr along the normal, with 3 S at 2.31 Å and 1 Zr at 3.07 Å."}], "run_times": ["r²SCAN+rVV10 single point in our DFT code (36 atoms): 11 s on 4 vCPUs (AMD EPYC).", "r²SCAN+rVV10 rough relaxations of the search, up to eight in turn, in our DFT code, 15 runs (37 atoms): 105 to 4,607 s each on 4 vCPUs (AMD EPYC, Intel Xeon).", "relaxations with a learned potential, and not DFT (37 atoms): 5 s on one shared H100.", "relaxations with the learned potential PET-MAD, and not DFT (37 atoms): 91 s on 16 vCPUs (AMD EPYC).", "r²SCAN+rVV10 single point in our DFT code, 5 runs (108 to 109 atoms): 29 to 117 s each on 16 vCPUs (AMD EPYC, Intel Xeon).", "r²SCAN+rVV10 relaxation in our DFT code, 14 runs (109 atoms): 50 to 425 s each on 16 vCPUs (AMD EPYC, Intel Xeon).", "HSE06 single point in our DFT code (108 atoms): 15 s on one H200.", "HSE06 relaxation in our DFT code, 10 runs (109 atoms): 10 to 20 s each on one H200.", "HSE06 relaxation in our DFT code (109 atoms): 22 s on one H100.", "HSE06 search for a lower electronic state in our DFT code, 3 runs (109 atoms): 26 to 33 s each on one H200.", "HSE06 search for a lower electronic state in our DFT code, 3 runs (109 atoms): 1,262 to 2,290 s each on 16 vCPUs (AMD EPYC, AMD EPYC 9755).", "r²SCAN+rVV10 search for a lower electronic state in our DFT code, 6 runs (109 atoms): 132 to 736 s each on 16 vCPUs (AMD EPYC, Intel Xeon).", "screened hybrid single point in our DFT code (108 atoms): 24 s on one H100.", "screened hybrid single point with a search for a lower electronic state in our DFT code, 3 runs (109 atoms): 34 to 94 s each on one H200.", "rev-vdW-DF2 single point in our DFT code (108 atoms): 21 s on 16 vCPUs (AMD EPYC).", "rev-vdW-DF2 relaxation with a search for a lower electronic state in our DFT code, 3 runs (109 atoms): 64 to 420 s each on 16 vCPUs (AMD EPYC, Intel Xeon).", "r²SCAN+rVV10 spin–orbit single point in our DFT code (108 atoms): 16 s on one H200.", "r²SCAN+rVV10 spin–orbit single point with a search for a lower electronic state in our DFT code, 3 runs (109 atoms): 15 to 25 s each on one H200."]}